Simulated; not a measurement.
{"material": "amorphous B₀.₉Si₀.₁O₁.₅₅ on GaN", "family": "amorphous insulators on GaN and silicon carbide", "design": {"channel": "GaN", "host": "B", "guest": "Si", "share": 0.1, "nitrogen": 0}, "what": "one periodic stack of amorphous B₀.₉Si₀.₁O₁.₅₅ and GaN(0001), with two interfaces", "formula": "Ga120B48H18N120O91Si5", "method": "Quenched from the melt with the learned potential PET-MAD, and partly relaxed in r²SCAN with the channel's inner planes held. The barriers use this stack's line-up, HSE06 edges for the channel, and dielectric-dependent PBE0 edges for the vibrating glass. The channel is two mirrored halves, whose backs are capped with hydrogen and face each other across a gap.", "check_against_measurements": {"summary": "Barriers for holes were compared with 18 photoemission values from three groups, mostly of simple oxides on GaN. A change of insulator within one group's values was 0.63 eV off, against 1.03 eV for predicting no change, but among the metal oxides alone it was hardly better than predicting no change. Barriers for electrons failed the same check (1.6 eV off, no better than no change), and oxynitrides, the interface's own dipole and the other properties are unchecked.", "properties": {"barrier for holes": {"bar": "missed, with an error in a change of 0.63 eV, where 0.5 was allowed and predicting no change gives 1.03", "least_change_taken_as_resolved": "0.65 eV"}}, "failed": {"barrier for electrons": "an error in a change of 1.63 eV, against a bar of 0.50 and 1.60 for predicting no change"}}, "known_limit": "Against 12 measured cases on GaN and SiC, ten of this method's conduction edges were within about 0.8 eV, as often high as low. MgO's was about 3 eV too low, and that of an oxide of Al and Ti 1.5 eV too high. So a change in the barrier for electrons between insulators was no better than predicting none.", "caveats": ["By our own rule, a cell is partly crystallised if its cations' strongest Bragg peak is over half a perfect crystal's. Glassy ones have 0.15 to 0.4 of it, and some lie between.", "The hybrid's gaps of these glasses can miss those of real films by about 2 eV either way. Silica's is 9.9 eV against a measured 8.9 (Afanas'ev and Stesmans, 2000), and MgO's barriers on GaN are 2.3 eV for holes and 0.1 for electrons, against a measured 1.2 and 2.8 (Supardan and colleagues, 2019)."], "quench_ps": 13.8, "partly_crystallised": false, "strongest_bragg_peak_of_the_cations": 0.138, "barriers_ev": {"electrons": 3.746, "holes": 3.751}, "r2scan_gap_at_one_k_point_ev": 1.005, "largest_force_left_ev_angstrom": 0.148, "structure_from_learned_potential": {"lattice_angstrom": [[9.567, 5.524, 0.0], [-9.567, 5.524, 0.0], [0.0, 0.0, 48.301]], "sites_fractional": [["Ga", 0.9873, 0.4919, 0.5825], ["Ga", 0.161, 0.8282, 0.5816], ["Ga", 0.9965, 0.9994, 0.5804], ["Ga", 0.1706, 0.3364, 0.5819], ["Ga", 0.3306, 0.6652, 0.5802], ["Ga", 0.3456, 0.1665, 0.5834], ["Ga", 0.4966, 0.4981, 0.5805], ["Ga", 0.6616, 0.829, 0.5816], ["Ga", 0.4955, 0.991, 0.5806], ["Ga", 0.6647, 0.331, 0.5796], ["Ga", 0.8328, 0.666, 0.5808], ["Ga", 0.8265, 0.1599, 0.5794], ["N", 0.1576, 0.6584, 0.5688], ["N", 0.3289, 0.9947, 0.5681], ["N", 0.1718, 0.1671, 0.5712], ["N", 0.3295, 0.4978, 0.567], ["N", 0.4974, 0.8283, 0.5656], ["N", 0.5002, 0.3331, 0.5671], ["N", 0.6648, 0.6632, 0.5681], ["N", 0.8308, 0.9941, 0.5668], ["N", 0.6621, 0.1628, 0.5673], ["N", 0.8284, 0.4981, 0.5668], ["N", 0.9981, 0.836, 0.567], ["N", 0.0003, 0.3291, 0.5689], ["Ga", 0.1654, 0.6655, 0.5279], ["Ga", 0.3326, 0.9991, 0.5278], ["Ga", 0.1683, 0.167, 0.5283], ["Ga", 0.333, 0.5001, 0.527], ["Ga", 0.5, 0.8328, 0.5266], ["Ga", 0.5, 0.3333, 0.5272], ["Ga", 0.6666, 0.6665, 0.5277], ["Ga", 0.8325, 0.9982, 0.5269], ["Ga", 0.6655, 0.1657, 0.527], ["Ga", 0.8329, 0.5001, 0.527], ["Ga", 0.9999, 0.8337, 0.5271], ["Ga", 0.0008, 0.3335, 0.5278], ["N", 0.0, 0.5, 0.5139], ["N", 0.1667, 0.8333, 0.5139], ["N", 0.0, 0.0, 0.5139], ["N", 0.1667, 0.3333, 0.5139], ["N", 0.3333, 0.6667, 0.5139], ["N", 0.3333, 0.1667, 0.5139], ["N", 0.5, 0.5, 0.5139], ["N", 0.6667, 0.8333, 0.5139], ["N", 0.5, 0.0, 0.5139], ["N", 0.6667, 0.3333, 0.5139], ["N", 0.8333, 0.6667, 0.5139], ["N", 0.8333, 0.1667, 0.5139], ["Ga", 0.0, 0.5, 0.4733], ["Ga", 0.1667, 0.8333, 0.4733], ["Ga", 0.0, 0.0, 0.4733], ["Ga", 0.1667, 0.3333, 0.4733], ["Ga", 0.3333, 0.6667, 0.4733], ["Ga", 0.3333, 0.1667, 0.4733], ["Ga", 0.5, 0.5, 0.4733], ["Ga", 0.6667, 0.8333, 0.4733], ["Ga", 0.5, 0.0, 0.4733], ["Ga", 0.6667, 0.3333, 0.4733], ["Ga", 0.8333, 0.6667, 0.4733], ["Ga", 0.8333, 0.1667, 0.4733], ["N", 0.1667, 0.6667, 0.4601], ["N", 0.3333, 1.0, 0.4601], ["N", 0.1667, 0.1667, 0.4601], ["N", 0.3333, 0.5, 0.4601], ["N", 0.5, 0.8333, 0.4601], ["N", 0.5, 0.3333, 0.4601], ["N", 0.6667, 0.6667, 0.4601], ["N", 0.8333, 1.0, 0.4601], ["N", 0.6667, 0.1667, 0.4601], ["N", 0.8333, 0.5, 0.4601], ["N", 0.0, 0.8333, 0.4601], ["N", 1.0, 0.3333, 0.4601], ["Ga", 0.1667, 0.6667, 0.4196], ["Ga", 0.3333, 1.0, 0.4196], ["Ga", 0.1667, 0.1667, 0.4196], ["Ga", 0.3333, 0.5, 0.4196], ["Ga", 0.5, 0.8333, 0.4196], ["Ga", 0.5, 0.3333, 0.4196], ["Ga", 0.6667, 0.6667, 0.4196], ["Ga", 0.8333, 1.0, 0.4196], ["Ga", 0.6667, 0.1667, 0.4196], ["Ga", 0.8333, 0.5, 0.4196], ["Ga", 0.0, 0.8333, 0.4196], ["Ga", 1.0, 0.3333, 0.4196], ["N", 0.0, 0.5, 0.4063], ["N", 0.1667, 0.8333, 0.4063], ["N", 0.0, 0.0, 0.4063], ["N", 0.1667, 0.3333, 0.4063], ["N", 0.3333, 0.6667, 0.4063], ["N", 0.3333, 0.1667, 0.4063], ["N", 0.5, 0.5, 0.4063], ["N", 0.6667, 0.8333, 0.4063], ["N", 0.5, 0.0, 0.4063], ["N", 0.6667, 0.3333, 0.4063], ["N", 0.8333, 0.6667, 0.4063], ["N", 0.8333, 0.1667, 0.4063], ["Ga", 0.0, 0.5, 0.3658], ["Ga", 0.1667, 0.8333, 0.3658], ["Ga", 0.0, 0.0, 0.3658], ["Ga", 0.1667, 0.3333, 0.3658], ["Ga", 0.3333, 0.6667, 0.3658], ["Ga", 0.3333, 0.1667, 0.3658], ["Ga", 0.5, 0.5, 0.3658], ["Ga", 0.6667, 0.8333, 0.3658], ["Ga", 0.5, 0.0, 0.3658], ["Ga", 0.6667, 0.3333, 0.3658], ["Ga", 0.8333, 0.6667, 0.3658], ["Ga", 0.8333, 0.1667, 0.3658], ["N", 0.1667, 0.6667, 0.3526], ["N", 0.3333, 1.0, 0.3526], ["N", 0.1667, 0.1667, 0.3526], ["N", 0.3333, 0.5, 0.3526], ["N", 0.5, 0.8333, 0.3526], ["N", 0.5, 0.3333, 0.3526], ["N", 0.6667, 0.6667, 0.3526], ["N", 0.8333, 1.0, 0.3526], ["N", 0.6667, 0.1667, 0.3526], ["N", 0.8333, 0.5, 0.3526], ["N", 0.0, 0.8333, 0.3526], ["N", 1.0, 0.3333, 0.3526], ["H", 0.3333, 1.0, 0.3314], ["H", 0.1667, 0.1667, 0.3314], ["H", 0.3333, 0.5, 0.3314], ["H", 0.5, 0.8333, 0.3314], ["H", 0.6667, 0.6667, 0.3314], ["H", 0.6667, 0.1667, 0.3314], ["H", 0.8333, 0.5, 0.3314], ["H", 0.0, 0.8333, 0.3314], ["H", 1.0, 0.3333, 0.3314], ["Ga", 0.0006, 0.4997, 0.9993], ["Ga", 0.1676, 0.8319, 0.001], ["Ga", 0.9993, 0.9989, 0.0007], ["Ga", 0.1616, 0.329, 0.0007], ["Ga", 0.3333, 0.6673, 0.9999], ["Ga", 0.3279, 0.1603, 0.9993], ["Ga", 0.4972, 0.4927, 0.9977], ["Ga", 0.6691, 0.8384, 0.0013], ["Ga", 0.4994, 0.998, 0.0019], ["Ga", 0.6593, 0.3236, 0.9985], ["Ga", 0.8318, 0.6649, 0.0063], ["Ga", 0.8361, 0.1641, 0.003], ["N", 0.1649, 0.6644, 0.0134], ["N", 0.3329, 0.9983, 0.0144], ["N", 0.1654, 0.1655, 0.0141], ["N", 0.3329, 0.4979, 0.0116], ["N", 0.4996, 0.8295, 0.0143], ["N", 0.4958, 0.3276, 0.0126], ["N", 0.6628, 0.6645, 0.0121], ["N", 0.8366, 0.999, 0.0154], ["N", 0.6686, 0.1636, 0.014], ["N", 0.8277, 0.4941, 0.0121], ["N", 0.9982, 0.8301, 0.0146], ["N", 0.9979, 0.3351, 0.0142], ["Ga", 0.1666, 0.6664, 0.0536], ["Ga", 0.3335, 0.0005, 0.054], ["Ga", 0.1671, 0.1667, 0.0538], ["Ga", 0.3336, 0.4998, 0.0528], ["Ga", 0.4995, 0.8326, 0.054], ["Ga", 0.499, 0.3321, 0.053], ["Ga", 0.6643, 0.6661, 0.0538], ["Ga", 0.8343, 0.9999, 0.0548], ["Ga", 0.6668, 0.1662, 0.054], ["Ga", 0.8325, 0.4972, 0.0538], ["Ga", 0.0013, 0.8345, 0.0547], ["Ga", 0.0002, 0.3339, 0.0541], ["N", 0.0, 0.5, 0.067], ["N", 0.1667, 0.8333, 0.067], ["N", 0.0, 0.0, 0.067], ["N", 0.1667, 0.3333, 0.067], ["N", 0.3333, 0.6667, 0.067], ["N", 0.3333, 0.1667, 0.067], ["N", 0.5, 0.5, 0.067], ["N", 0.6667, 0.8333, 0.067], ["N", 0.5, 0.0, 0.067], ["N", 0.6667, 0.3333, 0.067], ["N", 0.8333, 0.6667, 0.067], ["N", 0.8333, 0.1667, 0.067], ["Ga", 0.0, 0.5, 0.1075], ["Ga", 0.1667, 0.8333, 0.1075], ["Ga", 0.0, 0.0, 0.1075], ["Ga", 0.1667, 0.3333, 0.1075], ["Ga", 0.3333, 0.6667, 0.1075], ["Ga", 0.3333, 0.1667, 0.1075], ["Ga", 0.5, 0.5, 0.1075], ["Ga", 0.6667, 0.8333, 0.1075], ["Ga", 0.5, 0.0, 0.1075], ["Ga", 0.6667, 0.3333, 0.1075], ["Ga", 0.8333, 0.6667, 0.1075], ["Ga", 0.8333, 0.1667, 0.1075], ["N", 0.1667, 0.6667, 0.1208], ["N", 0.3333, 1.0, 0.1208], ["N", 0.1667, 0.1667, 0.1208], ["N", 0.3333, 0.5, 0.1208], ["N", 0.5, 0.8333, 0.1208], ["N", 0.5, 0.3333, 0.1208], ["N", 0.6667, 0.6667, 0.1208], ["N", 0.8333, 1.0, 0.1208], ["N", 0.6667, 0.1667, 0.1208], ["N", 0.8333, 0.5, 0.1208], ["N", 0.0, 0.8333, 0.1208], ["N", 1.0, 0.3333, 0.1208], ["Ga", 0.1667, 0.6667, 0.1613], ["Ga", 0.3333, 1.0, 0.1613], ["Ga", 0.1667, 0.1667, 0.1613], ["Ga", 0.3333, 0.5, 0.1613], ["Ga", 0.5, 0.8333, 0.1613], ["Ga", 0.5, 0.3333, 0.1613], ["Ga", 0.6667, 0.6667, 0.1613], ["Ga", 0.8333, 1.0, 0.1613], ["Ga", 0.6667, 0.1667, 0.1613], ["Ga", 0.8333, 0.5, 0.1613], ["Ga", 0.0, 0.8333, 0.1613], ["Ga", 1.0, 0.3333, 0.1613], ["N", 0.0, 0.5, 0.1746], ["N", 0.1667, 0.8333, 0.1746], ["N", 0.0, 0.0, 0.1746], ["N", 0.1667, 0.3333, 0.1746], ["N", 0.3333, 0.6667, 0.1746], ["N", 0.3333, 0.1667, 0.1746], ["N", 0.5, 0.5, 0.1746], ["N", 0.6667, 0.8333, 0.1746], ["N", 0.5, 0.0, 0.1746], ["N", 0.6667, 0.3333, 0.1746], ["N", 0.8333, 0.6667, 0.1746], ["N", 0.8333, 0.1667, 0.1746], ["Ga", 0.0, 0.5, 0.2151], ["Ga", 0.1667, 0.8333, 0.2151], ["Ga", 0.0, 0.0, 0.2151], ["Ga", 0.1667, 0.3333, 0.2151], ["Ga", 0.3333, 0.6667, 0.2151], ["Ga", 0.3333, 0.1667, 0.2151], ["Ga", 0.5, 0.5, 0.2151], ["Ga", 0.6667, 0.8333, 0.2151], ["Ga", 0.5, 0.0, 0.2151], ["Ga", 0.6667, 0.3333, 0.2151], ["Ga", 0.8333, 0.6667, 0.2151], ["Ga", 0.8333, 0.1667, 0.2151], ["N", 0.1667, 0.6667, 0.2283], ["N", 0.3333, 1.0, 0.2283], ["N", 0.1667, 0.1667, 0.2283], ["N", 0.3333, 0.5, 0.2283], ["N", 0.5, 0.8333, 0.2283], ["N", 0.5, 0.3333, 0.2283], ["N", 0.6667, 0.6667, 0.2283], ["N", 0.8333, 1.0, 0.2283], ["N", 0.6667, 0.1667, 0.2283], ["N", 0.8333, 0.5, 0.2283], ["N", 0.0, 0.8333, 0.2283], ["N", 1.0, 0.3333, 0.2283], ["H", 0.3333, 1.0, 0.2495], ["H", 0.1667, 0.1667, 0.2495], ["H", 0.3333, 0.5, 0.2495], ["H", 0.5, 0.8333, 0.2495], ["H", 0.6667, 0.6667, 0.2495], ["H", 0.6667, 0.1667, 0.2495], ["H", 0.8333, 0.5, 0.2495], ["H", 0.0, 0.8333, 0.2495], ["H", 1.0, 0.3333, 0.2495], ["O", 0.9277, 0.4554, 0.7889], ["B", 0.4893, 0.6408, 0.8046], ["B", 0.631, 0.9096, 0.8556], ["O", 0.7333, 0.0132, 0.9245], ["B", 0.9988, 0.236, 0.9502], ["B", 0.7832, 0.5287, 0.8498], ["B", 0.457, 0.2236, 0.7415], ["O", 0.749, 0.7215, 0.7775], ["O", 0.4233, 0.5356, 0.869], ["O", 0.3847, 0.5113, 0.6597], ["O", 0.953, 0.7355, 0.9086], ["O", 0.2885, 0.1211, 0.9625], ["B", 0.3581, 0.4622, 0.6331], ["O", 0.6274, 0.4689, 0.7752], ["O", 0.5278, 0.3251, 0.927], ["O", 0.9161, 0.4306, 0.6171], ["B", 0.9896, 0.7795, 0.6279], ["O", 0.1452, 0.2416, 0.8912], ["B", 0.2283, 0.2164, 0.8738], ["O", 0.2053, 0.8927, 0.7805], ["O", 0.4176, 0.0987, 0.7299], ["B", 0.4166, 0.4382, 0.8878], ["B", 0.9395, 0.5577, 0.8058], ["B", 0.2377, 0.1052, 0.6798], ["O", 0.4974, 0.3412, 0.8146], ["O", 0.6424, 0.4919, 0.8515], ["B", 0.5299, 0.2079, 0.6322], ["B", 0.0445, 0.9996, 0.6455], ["B", 0.455, 0.9803, 0.9401], ["B", 0.3988, 0.9689, 0.7339], ["O", 0.5776, 0.0155, 0.6901], ["O", 0.3115, 0.5658, 0.7025], ["O", 0.2889, 0.9877, 0.8419], ["O", 0.8808, 0.6717, 0.7463], ["O", 0.1413, 0.9665, 0.9181], ["O", 0.0149, 0.545, 0.7376], ["B", 0.501, 0.4273, 0.9352], ["O", 0.5198, 0.4819, 0.961], ["O", 0.0542, 0.7496, 0.704], ["O", 0.1033, 0.0209, 0.7621], ["O", 0.2835, 0.8577, 0.7221], ["O", 0.478, 0.8081, 0.6618], ["B", 0.8378, 0.7586, 0.7542], ["B", 0.6633, 0.5933, 0.7861], ["O", 0.4102, 0.7126, 0.8943], ["O", 0.6287, 0.8126, 0.6185], ["O", 0.985, 0.0405, 0.6224], ["O", 0.162, 0.045, 0.809], ["O", 0.4098, 0.1717, 0.6189], ["B", 0.405, 0.6727, 0.7184], ["O", 0.3618, 0.5445, 0.7963], ["O", 0.9878, 0.2252, 0.6486], ["B", 0.1657, 0.7614, 0.7894], ["B", 0.5222, 0.8765, 0.6859], ["B", 0.7674, 0.0258, 0.8974], ["O", 0.1166, 0.3055, 0.9642], ["Si", 0.9889, 0.4281, 0.76], ["Si", 0.2823, 0.5878, 0.7719], ["O", 0.73, 0.0412, 0.7383], ["Si", 0.9366, 0.6134, 0.7204], ["B", 0.0773, 0.8506, 0.9016], ["B", 0.2663, 0.9111, 0.8652], ["O", 0.0106, 0.9823, 0.9633], ["B", 0.9858, 0.0134, 0.7506], ["O", 0.4856, 0.9489, 0.751], ["B", 0.5231, 0.3432, 0.7861], ["O", 0.1381, 0.8456, 0.8774], ["O", 0.3704, 0.8876, 0.8747], ["O", 0.3171, 0.6744, 0.9625], ["O", 0.2073, 0.376, 0.625], ["B", 0.0124, 0.1866, 0.9], ["O", 0.3424, 0.2341, 0.6865], ["O", 0.1524, 0.8437, 0.9638], ["O", 0.4877, 0.9522, 0.617], ["O", 0.1401, 0.4434, 0.7664], ["O", 0.5867, 0.5887, 0.8121], ["O", 0.1191, 0.8158, 0.6182], ["O", 0.4782, 0.9585, 0.9656], ["B", 0.4761, 0.32, 0.6964], ["O", 0.7002, 0.8882, 0.9651], ["O", 0.4956, 0.1001, 0.9265], ["O", 0.8037, 0.5026, 0.7047], ["O", 0.0449, 0.6937, 0.8053], ["O", 0.8748, 0.8865, 0.744], ["O", 0.3504, 0.6722, 0.6177], ["O", 0.8769, 0.2731, 0.7507], ["B", 0.5673, 0.4639, 0.8281], ["O", 0.4556, 0.2293, 0.7707], ["B", 0.384, 0.8189, 0.8963], ["O", 0.866, 0.1393, 0.9641], ["O", 0.5078, 0.7978, 0.7096], ["O", 0.5383, 0.7761, 0.8026], ["B", 0.8023, 0.3986, 0.6328], ["O", 0.5693, 0.7662, 0.8566], ["O", 0.6583, 0.9815, 0.8797], ["O", 0.2458, 0.702, 0.7845], ["O", 0.3681, 0.3061, 0.877], ["O", 0.86, 0.5604, 0.8729], ["O", 0.9779, 0.1309, 0.7462], ["O", 0.8297, 0.5235, 0.8241], ["B", 0.4684, 0.6727, 0.8737], ["Si", 0.1484, 0.9806, 0.9519], ["B", 0.7232, 0.3974, 0.6839], ["O", 0.6955, 0.258, 0.6933], ["O", 0.2141, 0.984, 0.6918], ["B", 0.8617, 0.1463, 0.7444], ["O", 0.9004, 0.0766, 0.8874], ["O", 0.6611, 0.0034, 0.7839], ["O", 0.1444, 0.1055, 0.6604], ["O", 0.1478, 0.43, 0.6697], ["B", 0.2701, 0.7098, 0.9411], ["O", 0.5346, 0.1451, 0.6559], ["O", 0.5856, 0.3882, 0.6799], ["B", 0.907, 0.601, 0.8992], ["O", 0.98, 0.4885, 0.9621], ["O", 0.4878, 0.335, 0.7257], ["O", 0.8644, 0.6821, 0.6178], ["O", 0.9919, 0.8637, 0.65], ["Si", 0.4894, 0.8153, 0.6283], ["O", 0.459, 0.483, 0.914], ["O", 0.6263, 0.2556, 0.9636], ["B", 0.2107, 0.0494, 0.8349], ["B", 0.0133, 0.544, 0.9367], ["B", 0.5516, 0.2304, 0.9401], ["B", 0.9235, 0.1262, 0.6286], ["B", 0.6073, 0.1431, 0.6789], ["O", 0.455, 0.4643, 0.6169], ["O", 0.8131, 0.1146, 0.6159], ["O", 0.9097, 0.5073, 0.917], ["B", 0.1112, 0.3439, 0.6476], ["O", 0.3923, 0.6492, 0.747], ["O", 0.1733, 0.1119, 0.855], ["O", 0.8066, 0.4344, 0.6589], ["B", 0.2857, 0.5092, 0.6768], ["O", 0.9873, 0.2457, 0.9226], ["O", 0.6624, 0.3133, 0.6194], ["O", 0.3648, 0.846, 0.9248], ["B", 0.6217, 0.9184, 0.8055], ["B", 0.1561, 0.9842, 0.7839], ["B", 0.6218, 0.9957, 0.7562], ["O", 0.6635, 0.9767, 0.8312], ["B", 0.1839, 0.8652, 0.7055], ["B", 0.7659, 0.0068, 0.9511], ["O", 0.1474, 0.6384, 0.9274]]}, "structure_after_r2scan": {"lattice_angstrom": [[9.567, 5.524, 0.0], [-9.567, 5.524, 0.0], [0.0, 0.0, 48.301]], "sites_fractional": [["Ga", 0.9929, 0.4962, 0.5817], ["Ga", 0.1641, 0.8332, 0.5813], ["Ga", 0.0002, 0.0042, 0.5802], ["Ga", 0.1744, 0.3404, 0.5817], ["Ga", 0.335, 0.6706, 0.5808], ["Ga", 0.351, 0.1703, 0.5835], ["Ga", 0.4998, 0.5015, 0.5806], ["Ga", 0.6648, 0.8324, 0.5815], ["Ga", 0.4991, 0.9953, 0.5805], ["Ga", 0.6694, 0.336, 0.5796], ["Ga", 0.837, 0.6703, 0.581], ["Ga", 0.8301, 0.1636, 0.5794], ["N", 0.1623, 0.6637, 0.5688], ["N", 0.3326, 0.9987, 0.568], ["N", 0.1764, 0.1713, 0.5713], ["N", 0.333, 0.5025, 0.5673], ["N", 0.5007, 0.8321, 0.5656], ["N", 0.5043, 0.3375, 0.5671], ["N", 0.6681, 0.6667, 0.5683], ["N", 0.8337, 0.9979, 0.5669], ["N", 0.6657, 0.167, 0.5674], ["N", 0.8327, 0.5025, 0.5668], ["N", 0.0008, 0.84, 0.5668], ["N", 0.0039, 0.3323, 0.5686], ["Ga", 0.1662, 0.6663, 0.528], ["Ga", 0.3331, 0.9997, 0.5278], ["Ga", 0.169, 0.1677, 0.5283], ["Ga", 0.3334, 0.5008, 0.5272], ["Ga", 0.5003, 0.8332, 0.5267], ["Ga", 0.5005, 0.3339, 0.5272], ["Ga", 0.6671, 0.6669, 0.5278], ["Ga", 0.8327, 0.9986, 0.527], ["Ga", 0.6659, 0.1662, 0.5271], ["Ga", 0.8332, 0.5007, 0.527], ["Ga", 1.0, 0.8341, 0.5271], ["Ga", 0.0012, 0.3338, 0.5277], ["N", 0.0, 0.5, 0.5139], ["N", 0.1667, 0.8333, 0.5139], ["N", 0.0, 0.0, 0.5139], ["N", 0.1667, 0.3333, 0.5139], ["N", 0.3333, 0.6667, 0.5139], ["N", 0.3333, 0.1667, 0.5139], ["N", 0.5, 0.5, 0.5139], ["N", 0.6667, 0.8333, 0.5139], ["N", 0.5, 0.0, 0.5139], ["N", 0.6667, 0.3333, 0.5139], ["N", 0.8333, 0.6667, 0.5139], ["N", 0.8333, 0.1667, 0.5139], ["Ga", 0.0, 0.5, 0.4733], ["Ga", 0.1667, 0.8333, 0.4733], ["Ga", 0.0, 0.0, 0.4733], ["Ga", 0.1667, 0.3333, 0.4733], ["Ga", 0.3333, 0.6667, 0.4733], ["Ga", 0.3333, 0.1667, 0.4733], ["Ga", 0.5, 0.5, 0.4733], ["Ga", 0.6667, 0.8333, 0.4733], ["Ga", 0.5, 0.0, 0.4733], ["Ga", 0.6667, 0.3333, 0.4733], ["Ga", 0.8333, 0.6667, 0.4733], ["Ga", 0.8333, 0.1667, 0.4733], ["N", 0.1667, 0.6667, 0.4601], ["N", 0.3333, 1.0, 0.4601], ["N", 0.1667, 0.1667, 0.4601], ["N", 0.3333, 0.5, 0.4601], ["N", 0.5, 0.8333, 0.4601], ["N", 0.5, 0.3333, 0.4601], ["N", 0.6667, 0.6667, 0.4601], ["N", 0.8333, 1.0, 0.4601], ["N", 0.6667, 0.1667, 0.4601], ["N", 0.8333, 0.5, 0.4601], ["N", 0.0, 0.8333, 0.4601], ["N", 1.0, 0.3333, 0.4601], ["Ga", 0.1667, 0.6667, 0.4196], ["Ga", 0.3333, 1.0, 0.4196], ["Ga", 0.1667, 0.1667, 0.4196], ["Ga", 0.3333, 0.5, 0.4196], ["Ga", 0.5, 0.8333, 0.4196], ["Ga", 0.5, 0.3333, 0.4196], ["Ga", 0.6667, 0.6667, 0.4196], ["Ga", 0.8333, 1.0, 0.4196], ["Ga", 0.6667, 0.1667, 0.4196], ["Ga", 0.8333, 0.5, 0.4196], ["Ga", 0.0, 0.8333, 0.4196], ["Ga", 1.0, 0.3333, 0.4196], ["N", 0.0, 0.5, 0.4063], ["N", 0.1667, 0.8333, 0.4063], ["N", 0.0, 0.0, 0.4063], ["N", 0.1667, 0.3333, 0.4063], ["N", 0.3333, 0.6667, 0.4063], ["N", 0.3333, 0.1667, 0.4063], ["N", 0.5, 0.5, 0.4063], ["N", 0.6667, 0.8333, 0.4063], ["N", 0.5, 0.0, 0.4063], ["N", 0.6667, 0.3333, 0.4063], ["N", 0.8333, 0.6667, 0.4063], ["N", 0.8333, 0.1667, 0.4063], ["Ga", 0.0, 0.5, 0.3658], ["Ga", 0.1667, 0.8333, 0.3658], ["Ga", 0.0, 0.0, 0.3658], ["Ga", 0.1667, 0.3333, 0.3658], ["Ga", 0.3333, 0.6667, 0.3658], ["Ga", 0.3333, 0.1667, 0.3658], ["Ga", 0.5, 0.5, 0.3658], ["Ga", 0.6667, 0.8333, 0.3658], ["Ga", 0.5, 0.0, 0.3658], ["Ga", 0.6667, 0.3333, 0.3658], ["Ga", 0.8333, 0.6667, 0.3658], ["Ga", 0.8333, 0.1667, 0.3658], ["N", 0.1667, 0.6667, 0.3526], ["N", 0.3333, 1.0, 0.3526], ["N", 0.1667, 0.1667, 0.3526], ["N", 0.3333, 0.5, 0.3526], ["N", 0.5, 0.8333, 0.3526], ["N", 0.5, 0.3333, 0.3526], ["N", 0.6667, 0.6667, 0.3526], ["N", 0.8333, 1.0, 0.3526], ["N", 0.6667, 0.1667, 0.3526], ["N", 0.8333, 0.5, 0.3526], ["N", 0.0, 0.8333, 0.3526], ["N", 1.0, 0.3333, 0.3526], ["H", 0.3333, 1.0, 0.3314], ["H", 0.1667, 0.1667, 0.3314], ["H", 0.3333, 0.5, 0.3314], ["H", 0.5, 0.8333, 0.3314], ["H", 0.6667, 0.6667, 0.3314], ["H", 0.6667, 0.1667, 0.3314], ["H", 0.8333, 0.5, 0.3314], ["H", 0.0, 0.8333, 0.3314], ["H", 1.0, 0.3333, 0.3314], ["Ga", 0.0015, 0.5018, 0.9989], ["Ga", 0.1682, 0.8342, 0.0002], ["Ga", 0.0001, 0.0002, 0.0003], ["Ga", 0.1607, 0.3293, 0.9999], ["Ga", 0.3339, 0.6683, 0.9993], ["Ga", 0.3291, 0.1633, 0.9995], ["Ga", 0.4973, 0.4949, 0.9971], ["Ga", 0.6693, 0.8396, 0.0005], ["Ga", 0.499, 0.9985, 0.0015], ["Ga", 0.66, 0.3256, 0.9983], ["Ga", 0.832, 0.6661, 0.006], ["Ga", 0.8355, 0.1649, 0.0025], ["N", 0.1664, 0.6669, 0.0129], ["N", 0.3337, 1.0, 0.0141], ["N", 0.1655, 0.1671, 0.0139], ["N", 0.332, 0.4984, 0.0112], ["N", 0.5002, 0.8311, 0.0138], ["N", 0.4974, 0.3309, 0.0123], ["N", 0.663, 0.6659, 0.0118], ["N", 0.8371, 0.0003, 0.0149], ["N", 0.6684, 0.1652, 0.0135], ["N", 0.829, 0.4957, 0.0118], ["N", 0.9991, 0.8317, 0.0141], ["N", 0.9976, 0.3361, 0.0137], ["Ga", 0.167, 0.6669, 0.0534], ["Ga", 0.3335, 0.0005, 0.054], ["Ga", 0.1669, 0.1671, 0.0537], ["Ga", 0.3331, 0.4997, 0.0526], ["Ga", 0.4996, 0.8329, 0.0539], ["Ga", 0.4991, 0.3327, 0.053], ["Ga", 0.6641, 0.6664, 0.0537], ["Ga", 0.8343, 0.0001, 0.0545], ["Ga", 0.6667, 0.1664, 0.0539], ["Ga", 0.8327, 0.4974, 0.0537], ["Ga", 0.0015, 0.8348, 0.0545], ["Ga", 0.0002, 0.334, 0.0539], ["N", 0.0, 0.5, 0.067], ["N", 0.1667, 0.8333, 0.067], ["N", 0.0, 0.0, 0.067], ["N", 0.1667, 0.3333, 0.067], ["N", 0.3333, 0.6667, 0.067], ["N", 0.3333, 0.1667, 0.067], ["N", 0.5, 0.5, 0.067], ["N", 0.6667, 0.8333, 0.067], ["N", 0.5, 0.0, 0.067], ["N", 0.6667, 0.3333, 0.067], ["N", 0.8333, 0.6667, 0.067], ["N", 0.8333, 0.1667, 0.067], ["Ga", 0.0, 0.5, 0.1075], ["Ga", 0.1667, 0.8333, 0.1075], ["Ga", 0.0, 0.0, 0.1075], ["Ga", 0.1667, 0.3333, 0.1075], ["Ga", 0.3333, 0.6667, 0.1075], ["Ga", 0.3333, 0.1667, 0.1075], ["Ga", 0.5, 0.5, 0.1075], ["Ga", 0.6667, 0.8333, 0.1075], ["Ga", 0.5, 0.0, 0.1075], ["Ga", 0.6667, 0.3333, 0.1075], ["Ga", 0.8333, 0.6667, 0.1075], ["Ga", 0.8333, 0.1667, 0.1075], ["N", 0.1667, 0.6667, 0.1208], ["N", 0.3333, 1.0, 0.1208], ["N", 0.1667, 0.1667, 0.1208], ["N", 0.3333, 0.5, 0.1208], ["N", 0.5, 0.8333, 0.1208], ["N", 0.5, 0.3333, 0.1208], ["N", 0.6667, 0.6667, 0.1208], ["N", 0.8333, 1.0, 0.1208], ["N", 0.6667, 0.1667, 0.1208], ["N", 0.8333, 0.5, 0.1208], ["N", 0.0, 0.8333, 0.1208], ["N", 1.0, 0.3333, 0.1208], ["Ga", 0.1667, 0.6667, 0.1613], ["Ga", 0.3333, 1.0, 0.1613], ["Ga", 0.1667, 0.1667, 0.1613], ["Ga", 0.3333, 0.5, 0.1613], ["Ga", 0.5, 0.8333, 0.1613], ["Ga", 0.5, 0.3333, 0.1613], ["Ga", 0.6667, 0.6667, 0.1613], ["Ga", 0.8333, 1.0, 0.1613], ["Ga", 0.6667, 0.1667, 0.1613], ["Ga", 0.8333, 0.5, 0.1613], ["Ga", 0.0, 0.8333, 0.1613], ["Ga", 1.0, 0.3333, 0.1613], ["N", 0.0, 0.5, 0.1746], ["N", 0.1667, 0.8333, 0.1746], ["N", 0.0, 0.0, 0.1746], ["N", 0.1667, 0.3333, 0.1746], ["N", 0.3333, 0.6667, 0.1746], ["N", 0.3333, 0.1667, 0.1746], ["N", 0.5, 0.5, 0.1746], ["N", 0.6667, 0.8333, 0.1746], ["N", 0.5, 0.0, 0.1746], ["N", 0.6667, 0.3333, 0.1746], ["N", 0.8333, 0.6667, 0.1746], ["N", 0.8333, 0.1667, 0.1746], ["Ga", 0.0, 0.5, 0.2151], ["Ga", 0.1667, 0.8333, 0.2151], ["Ga", 0.0, 0.0, 0.2151], ["Ga", 0.1667, 0.3333, 0.2151], ["Ga", 0.3333, 0.6667, 0.2151], ["Ga", 0.3333, 0.1667, 0.2151], ["Ga", 0.5, 0.5, 0.2151], ["Ga", 0.6667, 0.8333, 0.2151], ["Ga", 0.5, 0.0, 0.2151], ["Ga", 0.6667, 0.3333, 0.2151], ["Ga", 0.8333, 0.6667, 0.2151], ["Ga", 0.8333, 0.1667, 0.2151], ["N", 0.1667, 0.6667, 0.2283], ["N", 0.3333, 1.0, 0.2283], ["N", 0.1667, 0.1667, 0.2283], ["N", 0.3333, 0.5, 0.2283], ["N", 0.5, 0.8333, 0.2283], ["N", 0.5, 0.3333, 0.2283], ["N", 0.6667, 0.6667, 0.2283], ["N", 0.8333, 1.0, 0.2283], ["N", 0.6667, 0.1667, 0.2283], ["N", 0.8333, 0.5, 0.2283], ["N", 0.0, 0.8333, 0.2283], ["N", 1.0, 0.3333, 0.2283], ["H", 0.3333, 1.0, 0.2495], ["H", 0.1667, 0.1667, 0.2495], ["H", 0.3333, 0.5, 0.2495], ["H", 0.5, 0.8333, 0.2495], ["H", 0.6667, 0.6667, 0.2495], ["H", 0.6667, 0.1667, 0.2495], ["H", 0.8333, 0.5, 0.2495], ["H", 0.0, 0.8333, 0.2495], ["H", 1.0, 0.3333, 0.2495], ["O", 0.9503, 0.513, 0.7898], ["B", 0.5283, 0.7283, 0.8105], ["B", 0.6293, 0.9166, 0.852], ["O", 0.7384, 0.009, 0.9228], ["B", 0.993, 0.2408, 0.9495], ["B", 0.8072, 0.5789, 0.8489], ["B", 0.4627, 0.2736, 0.741], ["O", 0.7938, 0.7889, 0.7753], ["O", 0.436, 0.553, 0.8654], ["O", 0.4001, 0.5283, 0.6604], ["O", 0.9689, 0.7557, 0.9066], ["O", 0.2952, 0.1317, 0.9624], ["B", 0.368, 0.4737, 0.6341], ["O", 0.629, 0.5437, 0.7712], ["O", 0.5211, 0.3347, 0.9264], ["O", 0.9321, 0.4451, 0.6169], ["B", 0.9958, 0.7917, 0.6282], ["O", 0.1478, 0.2664, 0.8915], ["B", 0.2298, 0.2349, 0.875], ["O", 0.2434, 0.9564, 0.7803], ["O", 0.4181, 0.1411, 0.7327], ["B", 0.4273, 0.4591, 0.8859], ["B", 0.9694, 0.6221, 0.8053], ["B", 0.2627, 0.1277, 0.6765], ["O", 0.5271, 0.4187, 0.8125], ["O", 0.6713, 0.5535, 0.8505], ["B", 0.5469, 0.2228, 0.6322], ["B", 0.0565, 0.0127, 0.6448], ["B", 0.4672, 0.995, 0.9394], ["B", 0.415, 0.0174, 0.7352], ["O", 0.601, 0.0375, 0.69], ["O", 0.3333, 0.5834, 0.7041], ["O", 0.3117, 0.0253, 0.8432], ["O", 0.8982, 0.7073, 0.7436], ["O", 0.1538, 0.9847, 0.9177], ["O", 0.0444, 0.5876, 0.7386], ["B", 0.5012, 0.4428, 0.934], ["O", 0.5096, 0.4937, 0.9597], ["O", 0.0801, 0.7795, 0.7028], ["O", 0.1455, 0.0918, 0.764], ["O", 0.3055, 0.8996, 0.7237], ["O", 0.4916, 0.8265, 0.6625], ["B", 0.8781, 0.8105, 0.7518], ["B", 0.6895, 0.6679, 0.784], ["O", 0.3965, 0.7189, 0.888], ["O", 0.6377, 0.8255, 0.6185], ["O", 0.9933, 0.0517, 0.6221], ["O", 0.1932, 0.0965, 0.8109], ["O", 0.4276, 0.1834, 0.6182], ["B", 0.4225, 0.6945, 0.7198], ["O", 0.3984, 0.6268, 0.8025], ["O", 0.9995, 0.2345, 0.6498], ["B", 0.2027, 0.824, 0.7887], ["B", 0.5381, 0.8969, 0.6865], ["B", 0.7753, 0.015, 0.896], ["O", 0.1119, 0.3062, 0.9633], ["Si", 0.0193, 0.4793, 0.7629], ["Si", 0.3158, 0.6438, 0.7753], ["O", 0.7607, 0.0872, 0.7434], ["Si", 0.9606, 0.6457, 0.7197], ["B", 0.0951, 0.8701, 0.9009], ["B", 0.292, 0.9455, 0.8657], ["O", 0.0158, 0.9894, 0.9628], ["B", 0.028, 0.0698, 0.7501], ["O", 0.5164, 0.0089, 0.7495], ["B", 0.5363, 0.4181, 0.7835], ["O", 0.1637, 0.8671, 0.8775], ["O", 0.4007, 0.9283, 0.8751], ["O", 0.3356, 0.6885, 0.9617], ["O", 0.2178, 0.3877, 0.6266], ["B", 0.013, 0.203, 0.8995], ["O", 0.3671, 0.2582, 0.6822], ["O", 0.1615, 0.8546, 0.9629], ["O", 0.4949, 0.9622, 0.6169], ["O", 0.1687, 0.4996, 0.7728], ["O", 0.6326, 0.6682, 0.812], ["O", 0.1261, 0.8356, 0.6177], ["O", 0.4948, 0.9751, 0.9646], ["B", 0.4959, 0.3508, 0.6936], ["O", 0.7019, 0.8881, 0.9641], ["O", 0.4991, 0.1132, 0.9259], ["O", 0.8324, 0.5277, 0.704], ["O", 0.0795, 0.7555, 0.8038], ["O", 0.936, 0.9399, 0.7405], ["O", 0.3597, 0.684, 0.6182], ["O", 0.9102, 0.3218, 0.7544], ["B", 0.6026, 0.5392, 0.8263], ["O", 0.4654, 0.2984, 0.7696], ["B", 0.3949, 0.8377, 0.8944], ["O", 0.8606, 0.141, 0.9631], ["O", 0.5208, 0.8214, 0.7106], ["O", 0.5926, 0.8531, 0.7966], ["B", 0.8189, 0.4123, 0.6327], ["O", 0.5273, 0.7744, 0.8448], ["O", 0.6664, 0.9311, 0.8788], ["O", 0.2854, 0.7689, 0.7837], ["O", 0.37, 0.3246, 0.8766], ["O", 0.8732, 0.575, 0.8722], ["O", 0.0097, 0.1811, 0.7458], ["O", 0.8627, 0.6003, 0.8233], ["B", 0.4511, 0.68, 0.8669], ["Si", 0.1559, 0.9916, 0.9516], ["B", 0.7448, 0.4198, 0.6839], ["O", 0.7086, 0.2794, 0.6943], ["O", 0.2448, 0.0091, 0.6885], ["B", 0.8936, 0.1954, 0.7472], ["O", 0.9076, 0.0904, 0.8857], ["O", 0.6713, 0.0899, 0.7873], ["O", 0.1656, 0.1214, 0.6573], ["O", 0.1646, 0.4316, 0.6729], ["B", 0.2871, 0.7211, 0.9402], ["O", 0.5537, 0.1637, 0.6561], ["O", 0.6116, 0.4176, 0.6786], ["B", 0.923, 0.6198, 0.898], ["O", 0.995, 0.5021, 0.9614], ["O", 0.497, 0.3755, 0.7224], ["O", 0.8722, 0.6908, 0.6179], ["O", 0.9971, 0.8766, 0.6502], ["Si", 0.4987, 0.8274, 0.6289], ["O", 0.4753, 0.5078, 0.9116], ["O", 0.6332, 0.2758, 0.9622], ["B", 0.2284, 0.082, 0.8368], ["B", 0.0282, 0.5604, 0.9362], ["B", 0.5515, 0.2442, 0.9396], ["B", 0.9348, 0.1396, 0.6291], ["B", 0.6255, 0.1641, 0.6794], ["O", 0.463, 0.4755, 0.6172], ["O", 0.8271, 0.1329, 0.6163], ["O", 0.9267, 0.5287, 0.9165], ["B", 0.1251, 0.3514, 0.6498], ["O", 0.4116, 0.6768, 0.7486], ["O", 0.1741, 0.1235, 0.858], ["O", 0.8267, 0.4483, 0.6588], ["B", 0.3032, 0.5202, 0.6789], ["O", 0.9788, 0.2543, 0.922], ["O", 0.6785, 0.3283, 0.6194], ["O", 0.3856, 0.8578, 0.9234], ["B", 0.6457, 0.9881, 0.805], ["B", 0.1943, 0.0465, 0.7848], ["B", 0.6474, 0.0633, 0.7586], ["O", 0.6757, 0.0176, 0.8331], ["B", 0.2085, 0.8966, 0.7049], ["B", 0.7653, 0.0065, 0.9501], ["O", 0.1639, 0.6534, 0.9268]]}, "definitions": "The barrier for holes is the channel's valence edge less the insulator's, and that for electrons is the insulator's conduction edge less the channel's. By our own rule, the glass's valence edge passes over one filled level for every 20 anions, which in oxides usually puts it 0.2 to 0.7 eV under the highest, and with nitrogen can put it further. Its conduction edge passes over up to as many empty levels that are spread over fewer than ten atoms.", "run_times": ["r²SCAN and HSE06 on the channel's crystal (4 atoms): 11 s on 16 vCPUs (Intel Xeon).", "melt, quench and vibrations of the glass with PET-MAD, 6 runs (130 atoms): 2,673 to 3,858 s each on 4 vCPUs (AMD EPYC).", "r²SCAN relaxation of the glass in the DFT code, 6 runs (130 atoms): 301 to 851 s each on 16 vCPUs (AMD EPYC).", "levels of the glass in the DFT code, once with HSE06 and twice with dielectric-dependent PBE0, 6 runs (130 atoms): 257 to 444 s each on 16 vCPUs (AMD EPYC).", "melt and quench of the insulator on the channel with PET-MAD, 10 runs (312 atoms): 668 to 2,491 s each on 16 vCPUs (AMD EPYC, Intel Xeon).", "r²SCAN relaxation of the stack in the DFT code, 10 runs (402 atoms): 448 to 689 s each on 16 vCPUs (AMD EPYC, Intel Xeon)."]}